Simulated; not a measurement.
{"formula": "VCrFeAl", "space_group": "F-43m", "property": "relaxed structure and formation energy", "method": {"name": "r²SCAN", "program": "dft", "known_error": "On magnetic metals in our tests, it missed measured formation enthalpies by 0.08 eV per atom and volumes by 2% on average. Its competing phases and elements may have used any of our builds. Put on one zero, their energies agreed within 0.13 meV per atom in nine of ten, but about one magnetic run in fifty ended in another state."}, "notes": ["A learned potential took the relaxation's first steps, and DFT finished it. No distortion of lower symmetry was looked for, except any that an order of spins or orbitals brings, so the crystal may be unstable against one.", "The hull is built from a list of measured and predicted phases of these elements, in the same method. Most of those were relaxed by a learned potential and then loosely by DFT, which in a few left the potential's cell as it was.", "In our tests the cohesive energies of 22 transition metals missed by 0.4 eV per atom on average, and a compound carries its elements' errors in proportion.", "The states at the Fermi level are averaged over about 0.1 eV.", "Our list of phases has no other structure of this formula, so none was compared.", "r²SCAN puts the magnetic metals Cr, Fe and Co too low in energy beside many of their compounds, so one that has been made can seem unstable, most of all where that element is among its competing phases. In our tests, the formation energies of CoSb, Co₂P, Zr₂Co, HfCo₂, FeGe, FeSi and Cr₃Si lay about 0.1 to 0.2 eV per atom above measured ones, but those of Pt's alloys with Cr or Fe (CrPt₃, FePt, FePt₃ and Fe₃Pt) lay about as far below.", "r²SCAN can give a metal moments that are too large, or that the real one lacks, and can choose the wrong order."], "structure": {"cell": {"a": 5.84}, "sites": [["V", "4a", 0, 0, 0], ["Cr", "4c", 0.25, 0.25, 0.25], ["Fe", "4d", 0.75, 0.75, 0.75], ["Al", "4b", 0.5, 0.5, 0.5]], "relaxed_in": "r²SCAN", "before_relaxation": {"source": "a calculated one from the Open Quantum Materials Database", "space_group": "F-43m", "cell": {"a": 5.817}, "sites": [["V", "4a", 0, 0, 0], ["Cr", "4c", 0.25, 0.25, 0.25], ["Fe", "4d", 0.75, 0.75, 0.75], ["Al", "4b", 0.5, 0.5, 0.5]]}}, "values": {"formation_energy_eV_per_atom": -0.165, "energy_above_hull_meV_per_atom": 58, "cohesive_energy_eV_per_atom": 4.27, "band_gap_eV": 0.0, "states_at_fermi_level_per_eV_per_atom": 0.75, "unenhanced_sommerfeld_coefficient_mJ_per_K2_per_mol_of_atoms": 1.76, "density_g_per_cm3": 6.2, "volume_Å3_per_atom": 12.45, "magnetic_order": "ferrimagnetic", "kind_of_order_is_decided_in_this_method": true, "net_moment_μB_per_formula_unit": 2.0, "dimensions_of_bonding": 3, "is_polar": false, "nearest_neighbours_Å": {"Cr–Al": 2.53, "Fe–Al": 2.53, "V–Cr": 2.53}, "neighbours": {"V": "4 Cr at 2.53 Å, 4 Fe at 2.53 Å and 6 Al at 2.92 Å", "Cr": "4 V at 2.53 Å, 4 Al at 2.53 Å and 6 Fe at 2.92 Å", "Fe": "4 Al at 2.53 Å, 4 V at 2.53 Å and 6 Cr at 2.92 Å", "Al": "4 Cr at 2.53 Å, 4 Fe at 2.53 Å and 6 V at 2.92 Å"}, "lowest_mixture_of_other_formulas": [{"formula": "Fe2VAl", "space_group": "Fm-3m", "share_of_atoms": 0.5, "formation_energy_eV_per_atom": -0.264, "structure_is_from": "the Materials Project"}, {"formula": "Cr4Al", "space_group": "I4/m", "share_of_atoms": 0.278, "formation_energy_eV_per_atom": -0.113, "structure_is_from": "Alexandria"}, {"formula": "V3Al", "space_group": "Fm-3m", "share_of_atoms": 0.167, "formation_energy_eV_per_atom": -0.278, "structure_is_from": "our own calculations"}, {"formula": "CrAl", "space_group": "Pm-3m", "share_of_atoms": 0.056, "formation_energy_eV_per_atom": -0.232, "structure_is_by_analogy": true}], "energy_above_that_mixture_meV_per_atom": 58}, "notes_on_the_results": {"notes": ["The formation energy is relative to bcc V, antiferromagnetic bcc Cr, ferromagnetic bcc Fe and fcc Al."]}, "run_times": {"relaxation_and_ground_state": ["The learned potential PET-OMat, first guess at the structure, which DFT may not use (4 atoms): 10 s on 4 vCPUs (AMD EPYC).", "r²SCAN single point, 2 runs (4 atoms, spin-polarised): 9 s (6×6×6 k-mesh) and 12 s (8×8×8 k-mesh, light settings) on 4 vCPUs (AMD EPYC).", "r²SCAN relaxation, 2 runs (4 atoms, 9×9×9 k-mesh, spin-polarised, 5 steps): 10 to 12 s each on 4 vCPUs.", "r²SCAN relaxation, 3 runs (spin-polarised): from 12 s (4 atoms, 16×16×16 k-mesh, 4 steps) to 22 s (8 atoms, 500 k-points, 8 steps) on 16 vCPUs, summing to 47 s.", "r²SCAN single point, 15 runs (light settings): from 5 s (4 atoms, 9×9×9 k-mesh) to 27 s (8 atoms, 432 k-points, spin-polarised) on 4 vCPUs (AMD EPYC), summing to 3.1 min.", "r²SCAN single point with band energies, 2 runs (4 atoms, 16×16×16 k-mesh, spin-polarised): 20 s (bands at 8 k-points) and 24 s (bands at 145 k-points) on 4 vCPUs (Intel Xeon).", "Together these used 31 vCPU-minutes."]}}